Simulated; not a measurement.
{"series": "Au adatoms on Au(111), under strain", "what_changes": "the biaxial strain", "about": "These values are gathered from the members' own records, and the series may have further members that aren't given here. A pair of members is compared in the methods that have both. The methods disagree on it if two put it in opposite orders, each by more than any stated margin, and it's otherwise too close to tell if one is within that margin. Signs are counted likewise. A percentage is null where the mean size is within the margin. Agreement between methods doesn't show that they're right.", "quantities": [{"quantity": "barrier for hopping, in the easiest direction, in eV", "methods_and_checks": [{"for": ["3% of biaxial compression", "1.5% of biaxial compression", "1.5% of biaxial tension", "3% of biaxial tension"], "about": "Plane-wave PAW in the DFT code. Sites and paths were searched on a learned potential that was corrected to each member's first method, and were converged in every semilocal one, while any hybrid's values are single points. A barrier for hopping is the highest saddle on the lowest route that was found from the adatom's lowest site to a copy of it, less that site's energy. On flat faces, mostly of metals, r²SCAN+rVV10's barriers have a median error of 26% against 87 measurements, which misses our mark of 20%. No strained, capped, alloyed or partly covered metal was among them."}, {"for": ["no strain"], "about": "Plane-wave PAW in the DFT code. Sites and paths were searched on a learned potential that was corrected to each member's first method, and were converged in every semilocal one, while any hybrid's values are single points. A barrier for hopping is the highest saddle on the lowest route that was found from the adatom's lowest site to a copy of it, less that site's energy. On flat faces, mostly of metals, r²SCAN+rVV10's barriers have a median error of 26% against 87 measurements, which misses our mark of 20%."}], "members": [{"member": "3% of biaxial compression", "r²SCAN+rVV10": 0.061, "PBEsol": 0.086, "RPBE": 0.06}, {"member": "1.5% of biaxial compression", "r²SCAN+rVV10": 0.104, "PBEsol": 0.117, "RPBE": 0.097}, {"member": "no strain", "r²SCAN+rVV10": 0.131, "PBEsol": 0.142, "RPBE": 0.117}, {"member": "1.5% of biaxial tension", "r²SCAN+rVV10": 0.152, "PBEsol": 0.157, "RPBE": 0.132}, {"member": "3% of biaxial tension", "r²SCAN+rVV10": 0.174, "PBEsol": 0.177, "RPBE": 0.147}], "agreement": {"margin": 0.02, "all methods": {"on_each_member's_sign": {"agree": 5, "disagree": 0}, "on_each_pair's_order": {"agree": 7, "disagree": 0, "too_close_to_tell": 3}}, "PBEsol against r²SCAN+rVV10": {"on_each_member's_sign": {"agree": 5, "disagree": 0}, "on_each_pair's_order": {"agree": 8, "disagree": 0, "too_close_to_tell": 2}, "mean_difference": 0.0114, "mean_absolute_difference_as_percent_of_the_mean_size": 9.2, "mean_absolute_difference_in_changes_between_members_as_percent_of_their_mean_size": 19.0}, "RPBE against r²SCAN+rVV10": {"on_each_member's_sign": {"agree": 5, "disagree": 0}, "on_each_pair's_order": {"agree": 7, "disagree": 0, "too_close_to_tell": 3}, "mean_difference": -0.0138, "mean_absolute_difference_as_percent_of_the_mean_size": 11.1, "mean_absolute_difference_in_changes_between_members_as_percent_of_their_mean_size": 23.7}}}, {"quantity": "adsorption energy, in eV", "methods_and_checks": ["Plane-wave PAW in the DFT code. Sites and paths were searched on a learned potential that was corrected to each member's first method, and were converged in every semilocal one, while any hybrid's values are single points. An adsorption energy is from the clean slab and the free atom, and is negative where the atom binds. Against 26 measured adsorption energies of metal atoms, nearly all on metals, r²SCAN+rVV10's median error is 26% (0.53 eV; always guessing the measured median gives 15%), and it binds too strongly in 21. That misses our mark of 10%."], "members": [{"member": "3% of biaxial compression", "r²SCAN+rVV10": -2.855, "PBEsol": -2.734, "RPBE": -1.881}, {"member": "1.5% of biaxial compression", "r²SCAN+rVV10": -2.866, "PBEsol": -2.756, "RPBE": -1.883}, {"member": "no strain", "r²SCAN+rVV10": -2.966, "PBEsol": -2.894, "RPBE": -1.977}, {"member": "1.5% of biaxial tension", "r²SCAN+rVV10": -3.108, "PBEsol": -2.995, "RPBE": -2.086}, {"member": "3% of biaxial tension", "r²SCAN+rVV10": -3.217, "PBEsol": -3.073, "RPBE": -2.179}], "agreement": {"margin": 0.02, "all methods": {"on_each_member's_sign": {"agree": 5, "disagree": 0}, "on_each_pair's_order": {"agree": 9, "disagree": 0, "too_close_to_tell": 1}}, "PBEsol against r²SCAN+rVV10": {"on_each_member's_sign": {"agree": 5, "disagree": 0}, "on_each_pair's_order": {"agree": 9, "disagree": 0, "too_close_to_tell": 1}, "mean_difference": 0.112, "mean_absolute_difference_as_percent_of_the_mean_size": 3.7, "mean_absolute_difference_in_changes_between_members_as_percent_of_their_mean_size": 16.0}, "RPBE against r²SCAN+rVV10": {"on_each_member's_sign": {"agree": 5, "disagree": 0}, "on_each_pair's_order": {"agree": 9, "disagree": 0, "too_close_to_tell": 1}, "mean_difference": 1.0, "mean_absolute_difference_as_percent_of_the_mean_size": 33.3, "mean_absolute_difference_in_changes_between_members_as_percent_of_their_mean_size": 17.3}}}]}